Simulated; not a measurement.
{"material": "amorphous Al₀.₉Hf₀.₁O₁.₅₅ on monolayer WS₂", "family": "amorphous insulators on monolayer channels", "design": {"channel": "WS2", "host": "Al", "guest": "Hf", "share": 0.1, "nitrogen": 0}, "what": "one periodic stack of amorphous Al₀.₉Hf₀.₁O₁.₅₅ and monolayer WS₂, with two interfaces", "formula": "Al46Hf5W12H8O83S24", "method": "A stack is periodic, with one perfect trigonal prismatic sheet of 12 formula units between the two faces of a film of the insulator. The film was melted and quenched alone by the learned potential PET-MAD, with every mass set to 25 u, and four hydrogens on each face, which extra anions balance (two H₂O in an oxide). Restraints kept it within 21 Å, the anions apart, and each hydrogen on an anion near its face. That potential, with D3's dispersion, laid the sheet on the film and set the stack's height. Then r²SCAN+rVV10 relaxed its atoms for up to about eight steps at Γ, and r²SCAN at one other k-point lined up the sheet and the film's middle by the potentials at their atoms. The insulator's edges are medians over 6 cells of the glass alone, which PET-MAD quenched and r²SCAN relaxed. They are from PBE0 with 1/ε∞ of exact exchange, in one snapshot of PET-MAD's zero-point and 300 K vibrations. The sheet is cut from the 2H crystal, as r²SCAN+rVV10 relaxes that. Its edges are the free sheet's in HSE06, each moved as spin–orbit coupling moves r²SCAN's. The code is our DFT code, but for the crystal, the spin–orbit shifts and the glass's ε∞, which are VASP's.", "check_against_measurements": {"summary": "This method failed its check, against 20 barriers for holes by photoemission on MoS₂ and WS₂ of one or more layers. A change of insulator was 1.31 eV off (root mean square), where 0.5 was allowed and predicting no change gives 1.28. The values were 1.0 eV off, and the worst, one each of TiO₂ and ZnO, 2.5 eV. Three changes of channel on silica were 0.95 eV off, against 0.57. Six conduction edges by internal photoemission were from 0.4 eV too low to 1.4 eV too high. These figures are from before hydrogen was tethered to the anions in the melt. The channel's gap, which the barrier for electrons subtracts, is unchecked, as are the density, the permittivity and the bonds.", "properties": {}}, "caveats": ["The barriers rest on the dipoles of the film's faces, which the potential and the assumed amount of hydrogen set, and the standard errors leave that out. The potential feels no long-range field, and nothing keeps a film unpolarised. So a stack's barriers are for the film's middle, between faces whose own can differ by 2 eV. An insulator that is grown on a sheet may meet it quite differently, and its screening of the sheet's gap isn't included.", "A stack has a gap if r²SCAN gives it over 0.3 eV at its one k-point. The others are averaged in, and the mean is unsound if they are the majority.", "By our own rule, a cell is partly crystallised if its cations' strongest Bragg peak is over half a perfect crystal's. Glassy ones have 0.15 to 0.4 of it, and some lie between.", "The hybrid's gaps of these glasses can miss those of real films by about 2 eV either way. Silica's is 9.9 eV against a measured 8.9 (Afanas'ev and Stesmans, 2000).", "The quick quench leaves defects in some films, such as molecules of water, or silicon with under four anions."], "against_photoemission": "This very pair wasn't compared. In the check's Al₂O₃ on monolayer WS₂, the barrier for holes is 0.32 eV above one group's measured value. This design may miss by another amount.", "this_stack": {"electron_barrier_ev": 1.372, "hole_barrier_ev": 3.645, "r2scan_gap_at_one_k_point_ev": 2.487}, "mean_of_all_stacks": {"electron_barrier_ev": 1.813, "hole_barrier_ev": 3.204, "percent_with_a_gap": 100.0}, "partly_crystallised": false, "strongest_bragg_peak_of_the_cations": 0.181, "closest_pair_across_without_hydrogen": {"atoms": "S–O", "angstrom": 3.02}, "hydrogens_on_no_anion": 0, "oxygens_with_two_or_more_hydrogens": 1, "quench_ps": 14.1, "structure_from_learned_potential": {"lattice_angstrom": [[10.97, 0.0, 0.0], [-5.485, 9.5, 0.0], [0.0, 0.0, 25.191]], "sites_fractional": [["W", 0.1575, 0.655, 0.0662], ["S", 0.8244, 0.3214, 0.0047], ["S", 0.8244, 0.3218, 0.1288], ["W", 0.3245, 0.9883, 0.0658], ["S", 0.9906, 0.655, 0.0043], ["S", 0.991, 0.6559, 0.1279], ["W", 0.158, 0.155, 0.0661], ["S", 0.8229, 0.8209, 0.0047], ["S", 0.8248, 0.8223, 0.1283], ["W", 0.3241, 0.4878, 0.0675], ["S", 0.9908, 0.155, 0.0044], ["S", 0.9916, 0.1549, 0.1284], ["W", 0.49, 0.8209, 0.067], ["S", 0.1588, 0.4882, 0.0048], ["S", 0.1572, 0.489, 0.1288], ["W", 0.4912, 0.3212, 0.0669], ["S", 0.1577, 0.9884, 0.0035], ["S", 0.1588, 0.9892, 0.1275], ["W", 0.6574, 0.6546, 0.0673], ["S", 0.3255, 0.323, 0.0049], ["S", 0.3241, 0.3209, 0.1289], ["W", 0.8245, 0.9885, 0.0667], ["S", 0.4904, 0.6531, 0.0062], ["S", 0.491, 0.6556, 0.1295], ["W", 0.6576, 0.1551, 0.0668], ["S", 0.3252, 0.8209, 0.0042], ["S", 0.3223, 0.8216, 0.1279], ["W", 0.824, 0.4879, 0.0667], ["S", 0.492, 0.1555, 0.0044], ["S", 0.4903, 0.1539, 0.1287], ["W", 0.9915, 0.8226, 0.066], ["S", 0.6575, 0.4888, 0.005], ["S", 0.6581, 0.4885, 0.129], ["W", 0.991, 0.3215, 0.0667], ["S", 0.6567, 0.9872, 0.0051], ["S", 0.6572, 0.9882, 0.1288], ["O", 0.0158, 0.8617, 0.2271], ["O", 0.6096, 0.7578, 0.6013], ["Hf", 0.005, 0.3452, 0.525], ["O", 0.0807, 0.4378, 0.6004], ["Al", 0.0588, 0.414, 0.7086], ["O", 0.3595, 0.7379, 0.8054], ["Al", 0.0669, 0.9214, 0.7842], ["Al", 0.301, 0.854, 0.5467], ["O", 0.7797, 0.0118, 0.4021], ["O", 0.5687, 0.3607, 0.812], ["Al", 0.0991, 0.6453, 0.4534], ["O", 0.2595, 0.7376, 0.605], ["O", 0.493, 0.242, 0.5579], ["Hf", 0.2376, 0.3529, 0.3994], ["Al", 0.8254, 0.672, 0.4833], ["O", 0.4083, 0.5647, 0.4181], ["O", 0.9712, 0.9589, 0.4218], ["O", 0.0842, 0.9871, 0.8465], ["O", 0.0277, 0.9849, 0.6268], ["O", 0.2017, 0.479, 0.3484], ["O", 0.7142, 0.6741, 0.2634], ["O", 0.9539, 0.9637, 0.5191], ["O", 0.5695, 0.1583, 0.7302], ["O", 0.875, 0.2892, 0.6905], ["O", 0.6511, 0.3875, 0.3199], ["Hf", 0.1211, 0.971, 0.4724], ["Al", 0.4792, 0.4472, 0.7794], ["O", 0.0879, 0.5858, 0.687], ["Al", 0.0768, 0.5947, 0.6161], ["Al", 0.6413, 0.75, 0.5295], ["O", 0.7316, 0.2365, 0.804], ["O", 0.6605, 0.8196, 0.8055], ["O", 0.4755, 0.886, 0.4387], ["O", 0.7423, 0.5146, 0.4464], ["O", 0.2971, 0.2489, 0.3414], ["O", 0.1759, 0.898, 0.3761], ["O", 0.4945, 0.3627, 0.411], ["Al", 0.8722, 0.193, 0.4095], ["O", 0.1974, 0.9377, 0.5542], ["O", 0.327, 0.0127, 0.4607], ["Hf", 0.4083, 0.6899, 0.6327], ["Al", 0.1865, 0.9752, 0.6225], ["Al", 0.7098, 0.5345, 0.6987], ["O", 0.5042, 0.7589, 0.9036], ["Al", 0.3597, 0.4915, 0.52], ["O", 0.0453, 0.0012, 0.3157], ["Al", 0.4578, 0.2661, 0.6248], ["O", 0.4769, 0.4393, 0.4984], ["Al", 0.9672, 0.0529, 0.5788], ["O", 0.7908, 0.8952, 0.3134], ["Hf", 0.4437, 0.2385, 0.478], ["O", 0.7852, 0.8826, 0.6968], ["Al", 0.5027, 0.7277, 0.8371], ["O", 0.1045, 0.0371, 0.727], ["O", 0.6102, 0.1719, 0.4842], ["O", 0.453, 0.8828, 0.2392], ["O", 0.1989, 0.4213, 0.4827], ["O", 0.2378, 0.7138, 0.501], ["O", 0.7752, 0.454, 0.738], ["O", 0.6227, 0.4326, 0.639], ["Al", 0.3744, 0.7006, 0.4543], ["O", 0.0277, 0.2172, 0.3779], ["Al", 0.4771, 0.2864, 0.3496], ["O", 0.3461, 0.8831, 0.719], ["O", 0.7513, 0.6633, 0.5472], ["Al", 0.5731, 0.5541, 0.4281], ["Al", 0.7415, 0.2839, 0.3141], ["O", 0.9869, 0.5652, 0.3837], ["O", 0.3424, 0.4986, 0.5905], ["O", 0.4154, 0.5448, 0.8121], ["Al", 0.2129, 0.2139, 0.7059], ["O", 0.0974, 0.8296, 0.6662], ["Al", 0.8405, 0.4418, 0.4245], ["O", 0.3673, 0.0761, 0.645], ["Al", 0.7327, 0.7756, 0.7555], ["Al", 0.7823, 0.5844, 0.6014], ["Al", 0.3163, 0.6838, 0.3376], ["O", 0.459, 0.6987, 0.2987], ["O", 0.3988, 0.8739, 0.3405], ["O", 0.4861, 0.9712, 0.5491], ["Al", 0.7504, 0.2894, 0.734], ["Al", 0.6271, 0.7325, 0.3106], ["O", 0.1555, 0.6643, 0.3048], ["Al", 0.222, 0.0547, 0.3312], ["Al", 0.8075, 0.2101, 0.6271], ["O", 0.6317, 0.6125, 0.3597], ["Al", 0.1935, 0.3459, 0.6169], ["O", 0.8063, 0.265, 0.5615], ["O", 0.0847, 0.2288, 0.5662], ["O", 0.698, 0.9322, 0.5088], ["O", 0.9684, 0.4682, 0.4736], ["O", 0.3568, 0.606, 0.7019], ["O", 0.7033, 0.7267, 0.4611], ["Al", 0.0695, 0.7306, 0.3457], ["O", 0.8264, 0.0597, 0.6136], ["O", 0.458, 0.6777, 0.5126], ["Al", 0.5413, 0.1836, 0.7991], ["O", 0.6206, 0.1354, 0.2843], ["O", 0.9111, 0.1789, 0.4764], ["O", 0.7884, 0.2859, 0.3875], ["Al", 0.2988, 0.5743, 0.7702], ["O", 0.3548, 0.3065, 0.7459], ["O", 0.9092, 0.3781, 0.2909], ["Al", 0.5819, 0.9934, 0.4882], ["O", 0.8219, 0.6823, 0.6603], ["Al", 0.3318, 0.8783, 0.791], ["Al", 0.9238, 0.0129, 0.3609], ["O", 0.6262, 0.1564, 0.6314], ["O", 0.0095, 0.7452, 0.4689], ["O", 0.9279, 0.5717, 0.5856], ["O", 0.4179, 0.032, 0.8253], ["Al", 0.904, 0.84, 0.2798], ["O", 0.1218, 0.456, 0.7719], ["O", 0.239, 0.1877, 0.4584], ["O", 0.54, 0.8977, 0.6608], ["Al", 0.0525, 0.4866, 0.3265], ["Al", 0.9485, 0.8656, 0.6854], ["O", 0.4207, 0.1069, 0.3575], ["O", 0.2931, 0.2562, 0.6378], ["O", 0.911, 0.7047, 0.3215], ["O", 0.1249, 0.3073, 0.6828], ["O", 0.9039, 0.7974, 0.7562], ["Al", 0.1611, 0.7618, 0.713], ["Al", 0.7317, 0.5739, 0.3146], ["O", 0.1472, 0.8129, 0.7797], ["O", 0.245, 0.6931, 0.4065], ["Al", 0.6976, 0.904, 0.6444], ["Al", 0.3604, 0.9373, 0.4], ["Al", 0.4509, 0.0037, 0.292], ["O", 0.6195, 0.5864, 0.7422], ["Al", 0.8449, 0.9778, 0.4652], ["Al", 0.6077, 0.1689, 0.5588], ["O", 0.2935, 0.0165, 0.2719], ["Al", 0.4832, 0.0243, 0.6782], ["H", 0.5279, 0.9268, 0.2133], ["H", 0.2215, 0.9628, 0.2451], ["H", 0.9872, 0.7834, 0.2033], ["H", 0.4605, 0.8027, 0.2591], ["H", 0.0383, 0.0378, 0.8573], ["H", 0.5939, 0.8259, 0.918], ["H", 0.7987, 0.2902, 0.8311], ["H", 0.6669, 0.4204, 0.7997]]}, "structure_after_r2scan": {"lattice_angstrom": [[10.97, 0.0, 0.0], [-5.485, 9.5, 0.0], [0.0, 0.0, 25.191]], "sites_fractional": [["W", 0.1683, 0.573, 0.0652], ["S", 0.8354, 0.24, 0.0029], ["S", 0.8358, 0.2404, 0.1278], ["W", 0.3357, 0.9059, 0.0648], ["S", 0.0018, 0.573, 0.0028], ["S", 0.0019, 0.5735, 0.1275], ["W", 0.1688, 0.0731, 0.0651], ["S", 0.835, 0.7399, 0.0029], ["S", 0.8341, 0.7382, 0.1267], ["W", 0.3354, 0.4064, 0.0653], ["S", 0.0021, 0.073, 0.0028], ["S", 0.0028, 0.0739, 0.1276], ["W", 0.5012, 0.7388, 0.0653], ["S", 0.1686, 0.4063, 0.0029], ["S", 0.1684, 0.4064, 0.1276], ["W", 0.5019, 0.2399, 0.065], ["S", 0.1691, 0.9066, 0.0025], ["S", 0.1707, 0.9068, 0.1269], ["W", 0.6676, 0.5723, 0.0651], ["S", 0.3353, 0.24, 0.0028], ["S", 0.3353, 0.2396, 0.1275], ["W", 0.8364, 0.9071, 0.0655], ["S", 0.5014, 0.5726, 0.0029], ["S", 0.5016, 0.5726, 0.1278], ["W", 0.669, 0.0741, 0.0654], ["S", 0.3348, 0.7389, 0.0029], ["S", 0.3344, 0.7388, 0.1274], ["W", 0.8353, 0.4066, 0.0653], ["S", 0.5025, 0.0733, 0.0027], ["S", 0.5016, 0.0735, 0.1271], ["W", 0.0025, 0.7399, 0.0649], ["S", 0.6686, 0.4064, 0.0027], ["S", 0.6683, 0.4062, 0.1276], ["W", 0.0019, 0.2396, 0.0652], ["S", 0.6697, 0.9073, 0.0041], ["S", 0.6684, 0.9064, 0.1278], ["O", 0.0093, 0.8964, 0.2262], ["O", 0.6066, 0.7787, 0.6014], ["Hf", 0.0024, 0.3687, 0.526], ["O", 0.0791, 0.4602, 0.6013], ["Al", 0.0554, 0.4333, 0.7082], ["O", 0.3555, 0.7539, 0.8062], ["Al", 0.0653, 0.9417, 0.7845], ["Al", 0.2984, 0.8756, 0.5469], ["O", 0.7769, 0.0356, 0.4035], ["O", 0.5592, 0.3754, 0.8145], ["Al", 0.0969, 0.6677, 0.4533], ["O", 0.2572, 0.7591, 0.6052], ["O", 0.4889, 0.2619, 0.5582], ["Hf", 0.2346, 0.3761, 0.4], ["Al", 0.8227, 0.6937, 0.4836], ["O", 0.4054, 0.5852, 0.4184], ["O", 0.9678, 0.9814, 0.4228], ["O", 0.0849, 0.0097, 0.8465], ["O", 0.0246, 0.0054, 0.6274], ["O", 0.1975, 0.5006, 0.3483], ["O", 0.7102, 0.6982, 0.2635], ["O", 0.952, 0.9864, 0.52], ["O", 0.5678, 0.1779, 0.7313], ["O", 0.872, 0.3067, 0.691], ["O", 0.6479, 0.4097, 0.3194], ["Hf", 0.1186, 0.9932, 0.4728], ["Al", 0.4773, 0.4643, 0.7782], ["O", 0.0853, 0.6064, 0.6873], ["Al", 0.0743, 0.617, 0.6166], ["Al", 0.6386, 0.7708, 0.5295], ["O", 0.7298, 0.259, 0.805], ["O", 0.6542, 0.8363, 0.8058], ["O", 0.4722, 0.907, 0.4389], ["O", 0.7401, 0.5357, 0.4472], ["O", 0.2945, 0.2715, 0.3422], ["O", 0.1726, 0.9191, 0.3765], ["O", 0.4948, 0.3832, 0.4111], ["Al", 0.8689, 0.2165, 0.4107], ["O", 0.1948, 0.9591, 0.5546], ["O", 0.3243, 0.0331, 0.461], ["Hf", 0.4055, 0.7108, 0.6328], ["Al", 0.1835, 0.9957, 0.623], ["Al", 0.7091, 0.555, 0.6986], ["O", 0.4954, 0.7443, 0.9047], ["Al", 0.3577, 0.5122, 0.5203], ["O", 0.0416, 0.0235, 0.3175], ["Al", 0.4549, 0.286, 0.6253], ["O", 0.4751, 0.4608, 0.4983], ["Al", 0.9642, 0.0745, 0.5797], ["O", 0.7858, 0.9174, 0.3151], ["Hf", 0.4432, 0.2603, 0.478], ["O", 0.7816, 0.9017, 0.6974], ["Al", 0.497, 0.7387, 0.8373], ["O", 0.1027, 0.0571, 0.7273], ["O", 0.6079, 0.1927, 0.4844], ["O", 0.4477, 0.9055, 0.2392], ["O", 0.1964, 0.4429, 0.4832], ["O", 0.235, 0.7356, 0.5011], ["O", 0.7781, 0.4756, 0.7357], ["O", 0.6198, 0.4537, 0.6387], ["Al", 0.371, 0.7213, 0.4546], ["O", 0.0244, 0.24, 0.3791], ["Al", 0.4742, 0.3089, 0.3494], ["O", 0.3435, 0.903, 0.72], ["O", 0.75, 0.6866, 0.5475], ["Al", 0.5709, 0.5741, 0.4282], ["Al", 0.7384, 0.3061, 0.3138], ["O", 0.9837, 0.5877, 0.3832], ["O", 0.3398, 0.5193, 0.5907], ["O", 0.4095, 0.5583, 0.8103], ["Al", 0.2111, 0.2325, 0.7051], ["O", 0.0949, 0.8497, 0.6666], ["Al", 0.8385, 0.4648, 0.4242], ["O", 0.364, 0.0956, 0.6458], ["Al", 0.7304, 0.7953, 0.7565], ["Al", 0.7798, 0.6053, 0.6012], ["Al", 0.3126, 0.7055, 0.3377], ["O", 0.4547, 0.7192, 0.2996], ["O", 0.3945, 0.8957, 0.3408], ["O", 0.4835, 0.992, 0.549], ["Al", 0.7487, 0.31, 0.7348], ["Al", 0.6229, 0.7539, 0.3112], ["O", 0.1528, 0.6869, 0.3048], ["Al", 0.2182, 0.077, 0.332], ["Al", 0.803, 0.2291, 0.6277], ["O", 0.629, 0.6326, 0.3597], ["Al", 0.1912, 0.3669, 0.6171], ["O", 0.8034, 0.2854, 0.5622], ["O", 0.0806, 0.2503, 0.5667], ["O", 0.6954, 0.9528, 0.509], ["O", 0.9668, 0.4897, 0.4731], ["O", 0.3531, 0.6254, 0.7016], ["O", 0.6983, 0.745, 0.4613], ["Al", 0.0659, 0.7528, 0.3452], ["O", 0.8228, 0.0796, 0.6143], ["O", 0.4548, 0.6984, 0.5128], ["Al", 0.5394, 0.2011, 0.8002], ["O", 0.6172, 0.1561, 0.2848], ["O", 0.9086, 0.2019, 0.4775], ["O", 0.7851, 0.3084, 0.3874], ["Al", 0.2944, 0.5918, 0.7699], ["O", 0.3586, 0.3238, 0.7429], ["O", 0.9055, 0.4012, 0.2906], ["Al", 0.5797, 0.0143, 0.4882], ["O", 0.8196, 0.7034, 0.66], ["Al", 0.3284, 0.8953, 0.792], ["Al", 0.9196, 0.0351, 0.362], ["O", 0.6221, 0.1765, 0.6318], ["O", 0.0069, 0.767, 0.469], ["O", 0.9258, 0.5925, 0.5851], ["O", 0.4167, 0.0488, 0.8263], ["Al", 0.8991, 0.865, 0.2802], ["O", 0.1178, 0.4735, 0.7715], ["O", 0.2376, 0.2095, 0.4586], ["O", 0.537, 0.9183, 0.6614], ["Al", 0.0497, 0.5089, 0.3257], ["Al", 0.9459, 0.8859, 0.6859], ["O", 0.4174, 0.129, 0.3574], ["O", 0.2883, 0.2738, 0.6365], ["O", 0.9089, 0.7277, 0.3199], ["O", 0.1244, 0.328, 0.6831], ["O", 0.9017, 0.8179, 0.7568], ["Al", 0.1585, 0.7822, 0.7135], ["Al", 0.7291, 0.5965, 0.3135], ["O", 0.1441, 0.8315, 0.7804], ["O", 0.2419, 0.7129, 0.4067], ["Al", 0.6942, 0.9236, 0.6451], ["Al", 0.3576, 0.9589, 0.4004], ["Al", 0.4466, 0.0266, 0.2929], ["O", 0.6192, 0.6056, 0.7428], ["Al", 0.8447, 0.0037, 0.4664], ["Al", 0.6042, 0.1894, 0.5592], ["O", 0.2895, 0.0386, 0.2725], ["Al", 0.48, 0.0446, 0.6791], ["H", 0.5285, 0.953, 0.2161], ["H", 0.2215, 0.9906, 0.244], ["H", 0.9749, 0.8221, 0.2004], ["H", 0.4543, 0.8259, 0.2583], ["H", 0.0699, 0.0855, 0.8558], ["H", 0.5817, 0.8104, 0.9218], ["H", 0.7984, 0.3059, 0.8324], ["H", 0.6602, 0.4405, 0.8145]]}, "definitions": "The barrier for holes is the channel's valence edge less the insulator's, and that for electrons is the insulator's conduction edge less the channel's. By our own rule, the glass's valence edge passes over one filled level for every 20 anions, which in oxides usually puts it 0.2 to 0.7 eV under the highest, and with nitrogen can put it further. Its conduction edge passes over up to as many empty levels that are spread over fewer than ten atoms.", "run_times": ["r²SCAN and HSE06 on the channel in our DFT code, 2 runs (3 to 12 atoms): 22 to 28 s each on 16 vCPUs (AMD EPYC, Intel Xeon).", "melt, quench and vibrations of the glass with PET-MAD, 6 runs (120 atoms): 1,011 to 3,952 s each on 4 vCPUs (AMD EPYC, Intel Xeon).", "r²SCAN relaxation of the glass in our DFT code, 6 runs (120 atoms): 106 to 282 s each on 16 vCPUs (AMD EPYC, Intel Xeon).", "levels of the glass in our DFT code, once with HSE06 and twice with dielectric-dependent PBE0, 6 runs (120 atoms): 231 to 403 s each on 16 vCPUs (AMD EPYC, Intel Xeon).", "melt and quench of the film with PET-MAD, 16 runs (142 atoms): 1,057 to 2,315 s each on 4 vCPUs (AMD EPYC, Intel Xeon).", "relaxation of the sheet on the film with PET-MAD and D3, 16 runs (178 atoms): 296 to 749 s each on 4 vCPUs (AMD EPYC, Intel Xeon).", "r²SCAN+rVV10 relaxation of the stack in our DFT code, 16 runs (178 atoms): 71 to 181 s each on 16 vCPUs (AMD EPYC, Intel Xeon)."]}